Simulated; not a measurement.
{"formula": "ZnSnP14", "space_group": "Pnma", "property": "point defect", "of": {"defect": "Se on P's site", "site": ["P", "8d", 0.1434, 0.0523, 0.1242]}, "method": {"name": "r²SCAN supercell at one k-point, searched from several starting structures in PBEsol, corrected for its size, and set against HSE06's band edges", "program": "VASP 6.6.1, with our DFT code for the band edges and the permittivity, and pydefect 0.10.1 for the correction", "known_error": "Twenty donors' levels were 0.15 eV from measured ones on average, but the seven deeper than 0.1 eV were 0.4 off and the worst 1.4; formation energies were 0.5 eV off for Schottky and Frenkel pairs, nearly all in halides, and a like calculation of neutral oxygen vacancies was 0.8 eV off."}, "notes": ["The remaining notes are on the crystal's structure and ground state.", "The gap in r²SCAN is typically 20 to 30% too narrow, by our tests."], "caution": "Some of these results are doubtful; see the notes after them.", "values": {"host_band_gap_eV": 1.89, "stable_charges": [1, 0, -1], "transition_levels": [{"charges": "+1/0", "above_valence_band_eV": 1.33, "below_conduction_band_eV": 0.56}, {"charges": "0/-1", "above_valence_band_eV": 1.38, "below_conduction_band_eV": 0.51}], "formation_energy_with_fermi_level_at_valence_band_top_eV": {"+1": 0.01, "0": 1.34, "-1": 2.72}, "formation_energy_with_fermi_level_in_mid_gap_eV": 0.96, "growth_for_these_energies": {"favours_the_defect": "most", "chemical_potentials_from_elements_at_0_K_eV": {"Se": -0.59, "P": 0.0}, "in_equilibrium_with": ["elemental P", "solid SnSe from the Materials Project", "solid ZnSe from the Materials Project"]}, "unpaired_electrons": {"+1": 0, "0": 1, "-1": 0}, "capture_of_a_carrier": {"charge_before": 0, "captures": "hole", "zero_phonon_line_eV": 1.33, "relaxation_energy_eV": 0.55, "mean_phonon_energy_meV": 19, "huang_rhys_factor": 29.3, "classical_barrier_to_nonradiative_capture_eV": 0.28, "emission_peak_if_radiative_eV": 0.78, "emission_width_at_300_K_eV": 0.41}}, "structure": {"cell": {"a": 12.928, "b": 9.809, "c": 10.717}, "sites": [["Zn", "4c", 0.1728, 0.25, -0.0061], ["Sn", "4c", 0.3252, 0.25, 0.5936], ["P", "4c", 0.0262, 0.25, 0.8453], ["P", "4c", 0.0951, 0.25, 0.3946], ["P", "4c", 0.3168, 0.25, 0.8468], ["P", "4c", 0.4516, 0.25, 0.2228], ["P", "8d", 0.0239, 0.5776, 0.8521], ["P", "8d", 0.0573, 0.0825, 0.7135], ["P", "8d", 0.0874, 0.5773, 0.4101], ["P", "8d", 0.1434, 0.0523, 0.1242], ["P", "8d", 0.1869, 0.0785, 0.3204]], "relaxed_in": "r²SCAN", "starting_structure": "a calculated one from the Materials Project"}, "ground_state": {"method": "r²SCAN", "program": "our DFT code", "energy_above_hull_meV_per_atom": 0, "magnetic_order": "none"}, "notes_on_the_results": {"notes": ["Charges from +1 to −1 were calculated, in a supercell of 64 atoms whose images lie 9.8 Å apart. There, at one mean-value k-point, away from Γ, VASP relaxed 14 defect structures with PBEsol, and then, with r²SCAN, the best at each charge that the defect held. A relaxation stops, often at its first step in the second functional, once it is predicted to gain under 4 meV more in the first or 8 meV in the second, and that gain is counted. One that runs out of steps may have up to 50 meV left. The size correction (after Kumagai and Oba) uses a static permittivity of 9 to 29 by axis. Of three sites it is on the one that is lowest at a charge of +1, by 0.25 and 0.74 eV in PBEsol. Its other charges were started only there, and on another site its levels may differ. Of the nine sites that P has, only three were calculated.", "Aligned by the mean electrostatic potential, HSE06's valence-band top lies 0.26 eV below r²SCAN's, and its conduction-band bottom 0.18 eV above r²SCAN's, whose gap is 1.45 eV with the supercell's settings. These values leave out spin–orbit coupling, which hardly changes the ground state's gap. Unless it is said below, a deep level stays put while those edges move, so its depth changes by that edge's shift.", "At a charge of +1, it has 2 P at 2.31 Å and 1 Zn at 2.64 Å, where P had 2 P at 2.19 Å and 1 Zn at 2.42 Å. At a charge of 0, with one unpaired electron and 69% of the atoms' spin on one P and one Se, it has 1 P at 2.30 Å and 1 Zn at 2.46 Å, where P had 2 P at 2.19 Å and 1 Zn at 2.42 Å (of which 1 P is now 2.83 Å away). At a charge of −1, it has 1 P at 2.33 Å and 1 Zn at 2.44 Å, where P had 2 P at 2.19 Å and 1 Zn at 2.42 Å (of which 1 P is now 3.35 Å away), and lies 0.9 Å off the site.", "At a charge of 0 the defect can capture a hole from the valence-band top, which frees 1.33 eV. The atoms then move, by 3.3 amu^½ Å in mass-weighted distance, and give 0.55 eV to phonons, so the emission peaks at 0.78 eV. Of that relaxation, 0.06 eV is the correction for the cell's size, mostly for the ions' polarisation beyond it. The motion and its forces are only those within the cell. By the forces that set off that motion, the phonons' mean energy is 19 meV, and so the Huang–Rhys factor is 29. That makes the band 0.24 eV wide at half its height in the cold, and 0.41 eV at 300 K. The two states' parabolas cross 0.28 eV up, which is the classical barrier to capture without light. Any error in HSE06's gap passes into these energies. Stiff modes rule the phonons' mean energy, so the Huang–Rhys factor is a lower bound. In our tests in GaN, this method's emission peaks were 0.15 to 0.9 eV too low.", "The charge 0 is stable by only 0.02 eV, which is within this method's error, so it may not be stable at all. Only the nearest neighbours are listed, so longer bonds may be left out."]}, "run_times": {"this_property": ["Our DFT code, r²SCAN single point (64 atoms, 8 k-points): 13 s on 16 vCPUs (AMD EPYC).", "Our DFT code, HSE06 single point with band energies (64 atoms, 4 k-points, bands at 1 k-point): 4.7 min on 32 vCPUs (AMD EPYC).", "Our DFT code, r²SCAN single point with band energies (64 atoms, 3×3×3 k-mesh, bands at 4 k-points): 23 s on 16 vCPUs (AMD EPYC).", "Our DFT code, r²SCAN DFPT Γ-point phonons, permittivity and Born charges with their ground state (64 atoms, 24 k-points, further k-points of its own for the field's response): 15 min on 16 vCPUs (AMD EPYC).", "Our DFT code, r²SCAN DFPT Γ-point phonons with their ground state (64 atoms, 72 k-points): 50 min on 16 vCPUs (AMD EPYC).", "pydefect, finite-size charge corrections, 15 runs: 2 to 3 s each on 4 vCPUs (AMD EPYC), summing to 41 s.", "Its runs, timed or not, include those on the perfect crystal, and any on an element, but not those behind its hull of competing phases."]}}